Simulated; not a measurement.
{"formula": "Ag4Zn", "space_group": "Immm", "property": "optical response and colour of a metal", "method": {"name": "r²SCAN", "program": "dft", "known_error": "In our tests on 21 metals, its reflectance near 633 nm missed the measured one by 4 percentage points in the median, but by 19 to 28 in copper, TiN and AuAl₂, and in an earlier test by 38 in VN."}, "notes": ["The spectrum is that of independent particles, without local fields or spin–orbit coupling. The free electrons' damping isn't calculated, but taken as 0.1 eV. The transitions between bands are smeared by 0.1 eV, and their lifetimes, which would smooth peaks and dips, are left out.", "A reflectance is a flat surface's at normal incidence, and the colour is that of its mirror reflection in daylight. They and ε are means over polarisations. The film is free-standing and has that mean ε, and the sunlight is AM1.5G. The sphere is far smaller than the wavelength, and a value for a range is a mean over photon energy.", "r²SCAN puts the filled d bands of Ag too high, so any transitions from them begin too low, in a true metal by some tenths of an eV.", "The lowest plasmon is taken as the first energy at which ε₁ rises through zero with an ε₂ under 2, or under 5 if that zero is sharp."], "structure": {"cell": {"a": 2.899, "b": 3.946, "c": 14.548}, "sites": [["Ag", "4i", 0, 0, 0.1986], ["Ag", "4i", 0, 0, 0.4042], ["Zn", "2a", 0, 0, 0]], "relaxed_in": "r²SCAN", "starting_structure": "a calculated one from the Alexandria database"}, "values": {"unscreened_plasma_energy_of_free_electrons_eV": 9.03, "least_unscreened_plasma_energy_over_polarisations_eV": 8.7, "polarisation_of_plasmon_and_onset": "none, as they are those of the mean ε", "lowest_plasmon_eV": null, "interband_onset_eV": null, "reflectance_percent": {"450 nm": 76, "550 nm": 85, "633 nm": 91, "650 nm": 92}, "permittivity_at_633_nm": {"ε1": -17, "ε2": 3.8}, "interband_ε2": {"0.5 eV": 10, "0.75 eV": 5.5, "1 eV": 9.6, "1.25 eV": 6.1, "1.5 eV": 3.9, "2 eV": 2.9, "3 eV": 3.0, "5 eV": 3.7}, "plasmonic_quality_−ε1/ε2_at_633_nm": 4.6, "colour_CIELAB": {"L*": 94, "a*": 0, "b*": 7, "C*": 7}, "sunlight_absorbed_by_an_opaque_piece_percent": 12, "daylight_through_a_10_nm_film_percent": 46, "width_of_hyperbolic_range_eV": 0.0, "absorption_of_a_small_sphere_in_water_um2_per_um3": {"400 to 700 nm": 28, "700 to 1350 nm": 0.77}, "mean_interband_ε2_from_800_to_2500_nm": 6.6}, "ground_state": {"method": "r²SCAN", "program": "dft", "energy_above_hull_meV_per_atom": 17, "magnetic_order": "none"}, "notes_on_the_results": {"notes": ["The free electrons' plasma energy is 9.03 eV (9.1 along a, 9.2 along b and 8.7 along c). The mean ε₁ first rises through zero at 7.20 eV, but with an ε₂ of 2.2 that is too damped to count as a plasmon. With such a loss a zero counts only if its width is under a fifth of its energy, and this one's width is 6.84 eV. The mean ε has no plasmon up to 20 eV.", "Up to 8 eV, the mean ε₂ of the transitions between bands has local peaks of 9.6 at 1.0 eV, 3.6 at 2.2 eV and 4.4 at 3.7 eV. It is already over 1 at 0.3 eV, the lowest energy that is looked at, so no onset is given.", "At 633 nm, depending on the polarisation, it reflects 88% along a, 92% along b and 91% along c, a contrast of 4 points.", "Between 0.5 and 5 eV, a small sphere of it in water absorbs with its most prominent peak at 3.32 eV, where its cross-section for each volume is 111 μm² per μm³ and ε is −3.8 + 2.2i for the polarisation that absorbs most. The sphere's plasmon needs ε₁ near −3.5 and a small ε₂."]}, "run_times": {"this_property": ["r²SCAN single point with independent-particle optics (5 atoms, 675 k-points, 26 empty bands, k·p interpolation between the k-points): 6.2 min on 4 vCPUs (AMD EPYC)."]}}